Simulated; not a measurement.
{"formula": "SrLaC4", "space_group": "C2/m", "property": "electric field gradients and quadrupole couplings", "method": {"name": "r²SCAN", "program": "dft", "known_error": "In our tests on 74 crystals, 83 quadrupole couplings of various elements lay typically 10% from the measured ones, and within 25% four times in five, though small ones can be far off."}, "notes": ["The gradients are for atoms at rest. Vzz is the tensor's principal value of largest size. A coupling is the size of eQVzz/h, for the isotope's tabulated quadrupole moment Q (Stone, IAEA, INDC(NDS)-0833, 2021). A site's number counts its element's sites in the structure's order."], "caution": "Some of these results are doubtful; see the notes after them.", "values": {"sites": {"Sr": {"Vzz_1e21_V_per_m2": -8.03, "asymmetry": 0.13, "isotope": "87Sr", "quadrupole_coupling_size_MHz": 59.3, "highest_NQR_line_MHz": 9.86}, "La": {"Vzz_1e21_V_per_m2": -13.5, "asymmetry": 0.18, "Vzz_axis": "towards a neighbouring C", "isotope": "139La", "quadrupole_coupling_size_MHz": 67.0, "highest_NQR_line_MHz": 14.3}, "C1": {"Vzz_1e21_V_per_m2": -6.64, "asymmetry": 0.01}, "C2": {"Vzz_1e21_V_per_m2": -6.63, "asymmetry": 0.0}}}, "structure": {"cell": {"a": 7.728, "b": 4.004, "c": 7.845, "beta": 117.9}, "sites": [["Sr", "2a", 0, 0, 0], ["La", "2d", 0, 0.5, 0.5], ["C", "4i", 0.197, 0, 0.7879], ["C", "4i", 0.2921, 0, 0.6924]], "relaxed_in": "r²SCAN", "starting_structure": "a calculated one from the Alexandria database"}, "ground_state": {"method": "r²SCAN", "program": "dft", "energy_above_hull_meV_per_atom": 25, "magnetic_order": "none"}, "notes_on_the_results": {"notes": ["At Sr, C1 and C2, a coarser mesh of k-points may change the gradient by up to a quarter, or by 0.04 × 10²¹ V/m² where it is small."]}, "run_times": {"this_property": ["r²SCAN single point with electric field gradients, 2 runs (6 atoms): 9 s (1,728 k-points) and 16 s (3,600 k-points) on 16 vCPUs (AMD EPYC)."]}}